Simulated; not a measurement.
{"formula": "SnSiF6", "space_group": "Fm-3m", "property": "Mössbauer parameters", "of": {"nucleus": "119Sn"}, "method": {"name": "r²SCAN", "program": "dft", "known_error": "In our tests its isomer shifts missed 27 measured ones by 0.12 mm/s on average, and its splittings were typically a quarter off, and too large for tin(II)."}, "notes": ["The parameters are for atoms at rest. Velocities are for the γ ray of 23.87 keV.", "The isomer shift is against CaSnO₃ or SnO₂, from the density at the nucleus by a straight line that is fitted to the measured shifts of 27 sites. How well it ranks similar crystals hasn't been tested.", "The values leave out spin–orbit coupling.", "The remaining notes are on the crystal's structure and ground state.", "The gap of a halide in r²SCAN is typically 25 to 35% too narrow, by our tests."], "caution": "The crystal's structure or ground state is in some doubt; see the notes after the results.", "values": {"sites": {"Sn": {"isomer_shift_mm_per_s": 4.8, "quadrupole_splitting_mm_per_s": 0}}}, "structure": {"cell": {"a": 8.188}, "sites": [["Sn", "4a", 0, 0, 0], ["Si", "4b", 0.5, 0.5, 0.5], ["F", "24e", 0.293, 0, 0]], "relaxed_in": "r²SCAN", "starting_structure": "a calculated one from the Alexandria database"}, "ground_state": {"method": "r²SCAN", "program": "dft", "energy_above_hull_meV_per_atom": 58, "magnetic_order": "none"}, "notes_on_the_results": {"notes": ["By Löwdin's projections, Sn's valence shell holds 1.94 s and 0.74 p electrons. These counts move charge from anions to cations, so they compare only between sites with like neighbours, and to about 0.03 electron. In a few test crystals an s electron was worth about +3.6 mm/s of shift, and a p electron −0.4.", "The remaining notes are on the crystal's structure and ground state.", "The crystal lies 58 meV per atom above another structure of this formula, one built by analogy with a form of SnGeF₆, in space group C2/c."]}, "run_times": {"this_property": ["r²SCAN single point with electric field gradients (8 atoms, 7×7×7 k-mesh): 4 s on 4 vCPUs (AMD EPYC).", "r²SCAN single point (8 atoms, 7×7×7 k-mesh): 4 s on 4 vCPUs (AMD EPYC).", "Together these used 32 vCPU-seconds."]}}